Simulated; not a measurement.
{"formula": "PdInSn2", "space_group": "P2_1/m", "property": "relaxed structure and formation energy", "method": {"name": "r²SCAN", "program": "dft", "known_error": "On alloys and other crystals with few anions or none in our tests, it missed measured formation enthalpies by 0.05 eV per atom and volumes by 1.5% on average. Its competing phases and elements may have used any of our builds. Put on one zero, their energies agreed within 0.13 meV per atom in nine of ten, but about one magnetic run in fifty ended in another state."}, "notes": ["A learned potential took the relaxation's first steps, and DFT finished it. No distortion of lower symmetry was looked for, except any that an order of spins or orbitals brings, so the crystal may be unstable against one.", "The values with spin–orbit coupling rest on a further run, with no atom moved. All the others leave it out.", "The hull is built from a list of measured and predicted phases of these elements, in the same method. Most of those were relaxed by a learned potential and then loosely by DFT, which in a few left the potential's cell as it was.", "In our tests the cohesive energies of 22 transition metals missed by 0.4 eV per atom on average, and a compound carries its elements' errors in proportion.", "The states at the Fermi level are averaged over about 0.1 eV.", "The formation energy is relative to fcc Pd (ferromagnetic in r²SCAN, unlike the real metal; the moments lower that metal by about 10 meV per Pd atom), tetragonal In and grey Sn.", "Our list of phases has no other structure of this formula, so none was compared.", "r²SCAN puts grey tin, the reference for Sn, about 0.1 eV per atom too far below white tin, the metal (against the real difference in Mehl et al., arXiv:2010.07168). So a metal's formation energy can be about 0.1 eV too high for each Sn atom, as our fit to measured intermetallics also finds, with a wide scatter. That changes its energy above the hull only where elemental Sn is a competing phase."], "values": {"formation_energy_eV_per_atom": -0.194, "energy_above_hull_meV_per_atom": 135, "cohesive_energy_eV_per_atom": 3.45, "band_gap_eV": 0.0, "states_at_fermi_level_per_eV_per_atom": 0.41, "unenhanced_sommerfeld_coefficient_mJ_per_K2_per_mol_of_atoms": 0.96, "density_g_per_cm3": 8.32, "volume_Å3_per_atom": 22.88, "magnetic_order": "none", "formation_energy_with_spin_orbit_eV_per_atom": -0.189, "band_gap_with_spin_orbit_eV": 0.0, "states_at_fermi_level_with_spin_orbit_per_eV_per_atom": 0.41, "dimensions_of_bonding": 3, "is_polar": false, "nearest_neighbours_Å": {"Pd–Sn": 2.79, "Pd–In": 2.91}, "neighbours": {"Pd": "6 Sn (2 at 2.79, 2 at 2.87 and 2 at 2.99 Å) and 3 In (1 at 2.91, 1 at 2.93 and 1 at 3.04 Å)", "In": "3 Pd (1 at 2.91, 1 at 2.93 and 1 at 3.04 Å) and 10 Sn at 3.24 to 3.63 Å", "Sn": "3 Pd (1 at 2.79, 1 at 2.87 and 1 at 2.99 Å), 4 Sn (3 at 3.03 to 3.12 and 1 at 3.50 Å) and 5 In at 3.24 to 3.63 Å"}, "lowest_mixture_of_other_formulas": [{"formula": "PdInSn", "space_group": "F-43m", "share_of_atoms": 0.75, "formation_energy_eV_per_atom": -0.438, "structure_is_from": "Alexandria"}, {"formula": "Sn", "share_of_atoms": 0.25}], "energy_above_that_mixture_meV_per_atom": 135}, "structure": {"cell": {"a": 4.252, "b": 8.649, "c": 5.221, "beta": 107.59}, "sites": [["Pd", "2e", 0.2682, 0.25, 0.4603], ["In", "2e", 0.9458, 0.25, 0.8785], ["Sn", "4f", 0.3281, 0.5477, 0.7128]], "relaxed_in": "r²SCAN", "before_relaxation": {"source": "a calculated one from the Alexandria database", "space_group": "P2_1/m", "cell": {"a": 4.312, "b": 8.685, "c": 5.369, "beta": 110.82}, "sites": [["Pd", "2e", 0.2426, 0.25, 0.4539], ["In", "2e", 0.9413, 0.25, 0.8739], ["Sn", "4f", 0.3426, 0.5491, 0.7106]]}}, "notes_on_the_results": {"notes": ["No lower state came from starting with parallel or opposed spins."]}, "run_times": {"relaxation_and_ground_state": ["The learned potential PET-MAD, first guess at the structure, which DFT may not use (8 atoms): 13 s on 4 vCPUs (AMD EPYC).", "r²SCAN single point, 7 runs (8 atoms): from 13 s (168 k-points, light settings) to 49 s (168 k-points, spin-polarised, light settings) on 4 vCPUs (Intel Xeon), summing to 2.9 min.", "r²SCAN single point, 5 runs: from 10 s (16 atoms, 108 k-points, spin-polarised, light settings) to 20 s (8 atoms, 480 k-points) on 16 vCPUs (Intel Xeon), summing to 69 s.", "r²SCAN relaxation, 2 runs (8 atoms): 26 s (480 k-points, 6 steps) and 28 s (210 k-points, 12 steps) on 16 vCPUs (Intel Xeon).", "r²SCAN single point with band energies (8 atoms, 240 k-points, bands at 396 k-points): 15 s on 16 vCPUs (Intel Xeon).", "r²SCAN single point with density of states (8 atoms, 96 k-points, 768-point k-mesh for the density of states): 14 s on 16 vCPUs (Intel Xeon).", "r²SCAN+SOC single point with density of states (8 atoms, 96 k-points, 768-point k-mesh for the density of states): 49 s on 16 vCPUs (Intel Xeon).", "Together these used 66 vCPU-minutes."]}}